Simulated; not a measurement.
{"formula": "Zr3AlGe5", "space_group": "Amm2", "property": "relaxed structure and formation energy", "method": {"name": "r²SCAN", "program": "dft", "known_error": "On alloys and other crystals with few anions or none in our tests, it missed measured formation enthalpies by 0.05 eV per atom and volumes by 1.5% on average. Its competing phases and elements may have used any of our builds. Put on one zero, their energies agreed within 0.13 meV per atom in nine of ten, but about one magnetic run in fifty ended in another state."}, "notes": ["A learned potential took the relaxation's first steps, and DFT finished it. No distortion of lower symmetry was looked for, except any that an order of spins or orbitals brings, so the crystal may be unstable against one.", "The hull is built from a list of measured and predicted phases of these elements, in the same method. Most of those were relaxed by a learned potential and then loosely by DFT, which in a few left the potential's cell as it was.", "In our tests the cohesive energies of 22 transition metals missed by 0.4 eV per atom on average, and a compound carries its elements' errors in proportion.", "The states at the Fermi level are averaged over about 0.1 eV.", "A label such as Zr1 counts that element's sites, in the structure's order.", "The formation energy is relative to ω-Zr (lower in r²SCAN than its usual form), fcc Al and diamond Ge.", "Our list of phases has no other structure of this formula, so none was compared."], "values": {"formation_energy_eV_per_atom": -0.638, "energy_above_hull_meV_per_atom": 0, "cohesive_energy_eV_per_atom": 5.09, "band_gap_eV": 0.0, "states_at_fermi_level_per_eV_per_atom": 0.24, "unenhanced_sommerfeld_coefficient_mJ_per_K2_per_mol_of_atoms": 0.57, "density_g_per_cm3": 6.74, "volume_Å3_per_atom": 18.17, "magnetic_order": "none", "dimensions_of_bonding": 3, "is_polar": true, "nearest_neighbours_Å": {"Ge–Ge": 2.63, "Al–Ge": 2.69, "Zr–Ge": 2.74}, "neighbours": {"Zr1 and Zr5": "10 Ge at 2.79 to 3.23 Å and 2 Zr at 3.64 to 3.66 Å", "Zr2, Zr3 and Zr6": "8 Ge at 2.74 to 3.10 Å, 2 Al at 2.94 to 2.96 Å and 2 Zr at 3.58 to 3.66 Å", "Zr4": "8 Ge (4 at 2.75, 2 at 2.94 and 2 at 3.11 Å), 2 Al at 2.93 Å and 2 Zr at 3.58 Å", "Al1 and Al2": "4 Ge at 2.69 Å and 4 Zr at 2.93 to 2.96 Å", "Ge1 and Ge8": "2 Ge at 2.63 Å and 6 Zr at 2.79 to 3.04 Å", "Ge2, Ge4, Ge6 and Ge10": "2 Ge at 2.63 to 2.65 Å and 6 Zr (4 at 2.74 to 2.75 and 2 at 3.10 to 3.23 Å)", "Ge3 and Ge5": "4 Ge at 2.69 Å and 4 Zr at 2.89 to 2.90 Å", "Ge7 and Ge9": "4 Al at 2.69 Å and 4 Zr at 2.92 to 2.95 Å"}, "shortest_distances_of_other_pairs_Å": {"Al–Al": 3.78}, "lowest_mixture_of_other_formulas": [{"formula": "Zr4AlGe7", "space_group": "I-4m2", "share_of_atoms": 0.933, "formation_energy_eV_per_atom": -0.638, "structure_is_by_analogy": true}, {"formula": "ZrAl3", "space_group": "I4/mmm", "share_of_atoms": 0.044, "formation_energy_eV_per_atom": -0.525, "structure_is_from": "the Materials Project"}, {"formula": "ZrGe", "space_group": "Pnma", "share_of_atoms": 0.022, "formation_energy_eV_per_atom": -0.875, "structure_is_from": "the Materials Project"}], "energy_above_that_mixture_meV_per_atom": 0}, "structure": {"cell": {"a": 3.782, "b": 3.82, "c": 45.26}, "sites": [["Zr", "2a", 0, 0, 0], ["Zr", "2a", 0, 0, 0.3324], ["Zr", "2a", 0, 0, 0.6658], ["Zr", "2b", 0.5, 0, 0.2652], ["Zr", "2b", 0.5, 0, 0.5965], ["Zr", "2b", 0.5, 0, 0.9314], ["Al", "2a", 0, 0, 0.2157], ["Al", "2a", 0, 0, 0.8817], ["Ge", "2a", 0, 0, 0.1137], ["Ge", "2a", 0, 0, 0.4431], ["Ge", "2a", 0, 0, 0.5482], ["Ge", "2a", 0, 0, 0.7783], ["Ge", "2b", 0.5, 0, 0.0482], ["Ge", "2b", 0.5, 0, 0.154], ["Ge", "2b", 0.5, 0, 0.3816], ["Ge", "2b", 0.5, 0, 0.4835], ["Ge", "2b", 0.5, 0, 0.7157], ["Ge", "2b", 0.5, 0, 0.8195]], "relaxed_in": "r²SCAN", "before_relaxation": {"source": "a guess, made by putting other elements into another crystal's structure, and relaxing or resizing it with learned potentials", "space_group": "Amm2", "cell": {"a": 3.762, "b": 3.826, "c": 45.682}, "sites": [["Zr", "2a", 0, 0, 0], ["Zr", "2a", 0, 0, 0.3317], ["Zr", "2a", 0, 0, 0.6646], ["Zr", "2b", 0.5, 0, 0.2637], ["Zr", "2b", 0.5, 0, 0.5956], ["Zr", "2b", 0.5, 0, 0.9308], ["Al", "2a", 0, 0, 0.2142], ["Al", "2a", 0, 0, 0.881], ["Ge", "2a", 0, 0, 0.1134], ["Ge", "2a", 0, 0, 0.4427], ["Ge", "2a", 0, 0, 0.5479], ["Ge", "2a", 0, 0, 0.778], ["Ge", "2b", 0.5, 0, 0.0478], ["Ge", "2b", 0.5, 0, 0.1532], ["Ge", "2b", 0.5, 0, 0.3811], ["Ge", "2b", 0.5, 0, 0.4825], ["Ge", "2b", 0.5, 0, 0.7146], ["Ge", "2b", 0.5, 0, 0.8184]]}}, "notes_on_the_results": {"notes": ["The relaxed crystal is itself among the listed phases, one built by analogy with a form of Hf₃AlGe₅.", "No lower state came from starting with parallel spins."]}, "run_times": {"relaxation_and_ground_state": ["The learned potential PET-MAD, first guess at the structure, which DFT may not use (18 atoms): 12 s on 4 vCPUs (AMD EPYC).", "r²SCAN single point, 2 runs (18 atoms): 31 s (90 k-points, light settings) and 52 s (42 k-points, spin-polarised) on 4 vCPUs (AMD EPYC).", "r²SCAN single point, 3 runs (18 atoms): from 18 s (90 k-points, spin-polarised, light settings) to 22 s (308 k-points) on 16 vCPUs (AMD EPYC), summing to 59 s.", "r²SCAN relaxation (18 atoms, 110 k-points, 6 steps): 29 s on 16 vCPUs (AMD EPYC).", "r²SCAN single point with band energies (18 atoms, 132 k-points, bands at 137 k-points): 36 s on 16 vCPUs (AMD EPYC).", "Together these used 39 vCPU-minutes."]}}